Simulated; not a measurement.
{"formula": "ScIr3", "space_group": "Pm-3m", "property": "electron–phonon coupling and superconductivity", "method": {"name": "Harmonic phonons and their coupling to the electrons by linear response in r²SCAN, without spin–orbit coupling, and then the isotropic Eliashberg equations, with an assumed μ* of 0.13, the conventional value (arXiv:cond-mat/9604124), which we take at the phonons' root mean square energy", "program": "dft", "known_error": "In our tests on 39 superconductors it gave 0.3 to 5.5 times the measured transition temperature, and typically 1.3 times, on 20 its λ was typically 1.5 times the value inferred from experiment, and a few metals that hardly superconduct, or don't, got transitions of up to 12 K."}, "notes": ["The mesh of phonons stands for a supercell 12 Å wide. The electrons' smearing of 0.4 eV, with which the phonons were calculated, can hide a weak charge-density wave. For the sums over the Fermi surface, the phonons and their coupling were interpolated onto a much denser mesh.", "Our own script gets the gap at 0 K, which is Δ and not 2Δ, from the isotropic transition by Mitrović's fit, the coherence length from that gap, and the penetration depth from λ and the plasma energy, as means over directions for a crystal without defects."], "caution": "Some of these results are doubtful; see the notes after them.", "values": {"electron_phonon_coupling_lambda": 0.87, "lambda_by_the_element_that_moves": {"Sc": 0.1, "Ir": 0.77}, "three_lowest_branches_share_of_lambda_percent": 37, "most_strongly_coupled_share_of_the_zone_that_gives_half_of_lambda_percent": 41, "superconducting_temperature_K": 7.5, "superconducting_temperature_at_other_mu_star_K": {"0.10": 9.3, "0.16": 5.9}, "superconducting_temperature_anisotropic_K": 7.2, "superconducting_temperature_by_mcmillans_formula_K": 7.7, "superconducting_temperature_by_allen_and_dynes_formula_K": 8.0, "superconducting_gap_meV": 1.2, "gap_spread_percent": 45, "london_penetration_depth_nm": 42, "coherence_length_nm": 42, "sommerfeld_coefficient_with_phonon_enhancement_mJ_per_K2_per_mol_of_formula_units": 21, "states_of_both_spins_at_fermi_level_per_eV_per_atom": 1.19, "plasma_energy_eV": 6.4, "root_mean_square_fermi_speed_1e6_m_per_s": 0.45, "coupling_weighted_logarithmic_mean_phonon_energy_meV": 15, "coupling_weighted_root_mean_square_phonon_energy_meV": 16, "lambda_times_mean_square_phonon_energy_meV2": 230, "phonon_energy_below_which_half_of_lambda_lies_meV": 14, "highest_phonon_energy_meV": 32}, "structure": {"cell": {"a": 3.918}, "sites": [["Sc", "1a", 0, 0, 0], ["Ir", "3c", 0, 0.5, 0.5]], "relaxed_in": "r²SCAN", "starting_structure": "a calculated one from the Materials Project"}, "ground_state": {"method": "r²SCAN", "program": "dft", "energy_above_hull_meV_per_atom": 6, "magnetic_order": "none"}, "notes_on_the_results": {"notes": ["The density of states is averaged over much less than 0.1 eV, and a mean over that range differs from it.", "The anisotropic transition temperature is from equations that let the gap vary over the Fermi surface, and follow the density of states away from the Fermi level. At a quarter of that temperature, the middle 90% of the states at the Fermi level have gaps of 0.85 to 1.35 meV, a spread of 45% of their mean.", "With an eighth of the points on the mesh for the Fermi surface, λ comes out 10% lower, and the transition 1.7 K lower. The density of states on the mesh for the Fermi surface is 9% above the converged one, so λ is probably about as much too high. The figure that is given for the states at the Fermi level is the converged one, and not the mesh's. There were 2 runs, in which the phonons' mesh, the k-points and the Fermi surface's mesh stood for supercells of the following widths. At 12, 35 and 102 Å, the Fermi surface wasn't well resolved, and λ was 0.89. The run at 12, 35 and 133 Å gave this result. The phonons' own mesh wasn't refined. The phonons were calculated directly at none of the wavevectors that would double the primitive cell, so an instability there could be missed.", "The Fermi level lies on a narrow peak, where the density of states is 28% above its mean over about 0.2 eV either way. The smeared phonons don't feel that peak, and scattering would wash it out, so λ may be too high. Spin fluctuations are left out, and if they are strong here they would lower the transition, or remove it. Spin–orbit coupling is left out, which may matter with Ir."]}, "run_times": {"this_property": ["r²SCAN single point (4 atoms, 128 k-points): 3 s on 4 vCPUs (AMD EPYC 9R45).", "r²SCAN relaxation, 2 runs (4 atoms): 9 s (686 k-points, 4 steps) and 28 s (3,456 k-points, 2 steps) on 4 vCPUs.", "r²SCAN DFPT electron–phonon coupling with its ground state, Boltzmann resistivity and Eliashberg equations (4 atoms, 9×9×9 k-mesh, 3×3×3 q-mesh, 26×26×26 fine k- and q-mesh): 14 min on 16 vCPUs (AMD EPYC).", "r²SCAN DFPT electron–phonon coupling with its ground state, Boltzmann resistivity and Eliashberg equations (4 atoms, 9×9×9 k-mesh, 3×3×3 q-mesh, 34×34×34 fine k- and q-mesh): 12 min on 60 vCPUs (Intel Xeon).", "Together these used 16 vCPU-hours."]}}